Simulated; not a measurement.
{"formula": "Ta3Nb6Mo", "space_group": "P2_1/m", "property": "relaxed structure and formation energy", "method": {"name": "r²SCAN", "program": "dft", "known_error": "On alloys and other crystals with few anions or none in our tests, it missed measured formation enthalpies by 0.05 eV per atom and volumes by 1.5% on average. Its competing phases and elements may have used any of our builds. Put on one zero, their energies agreed within 0.13 meV per atom in nine of ten, but about one magnetic run in fifty ended in another state."}, "notes": ["A learned potential took the relaxation's first steps, and DFT finished it. No distortion of lower symmetry was looked for, except any that an order of spins or orbitals brings, so the crystal may be unstable against one.", "The values with spin–orbit coupling rest on a further run, with no atom moved. All the others leave it out.", "The hull is built from a list of measured and predicted phases of these elements, in the same method. Most of those were relaxed by a learned potential and then loosely by DFT, which in a few left the potential's cell as it was.", "In our tests the cohesive energies of 22 transition metals missed by 0.4 eV per atom on average, and a compound carries its elements' errors in proportion.", "The states at the Fermi level are averaged over about 0.1 eV.", "A label such as Ta1 counts that element's sites, in the structure's order.", "The formation energy is relative to bcc Ta, bcc Nb and bcc Mo.", "Our list of phases has no other structure of this formula, so none was compared."], "values": {"formation_energy_eV_per_atom": -0.028, "energy_above_hull_meV_per_atom": 22, "cohesive_energy_eV_per_atom": 6.84, "band_gap_eV": 0.0, "states_at_fermi_level_per_eV_per_atom": 1.16, "unenhanced_sommerfeld_coefficient_mJ_per_K2_per_mol_of_atoms": 2.74, "density_g_per_cm3": 11.19, "volume_Å3_per_atom": 17.75, "magnetic_order": "none", "formation_energy_with_spin_orbit_eV_per_atom": -0.03, "band_gap_with_spin_orbit_eV": 0.0, "states_at_fermi_level_with_spin_orbit_per_eV_per_atom": 1.17, "dimensions_of_bonding": 3, "is_polar": false, "nearest_neighbours_Å": {"Nb–Mo": 2.77, "Nb–Nb": 2.79, "Ta–Nb": 2.82}, "neighbours": {"Ta1": "9 Nb (8 at 2.83 to 2.89 and 1 at 3.30 Å), 4 Ta at 3.27 Å and 1 Mo at 3.32 Å", "Ta2": "11 Nb at 2.82 to 3.29 Å and 3 Ta (2 at 3.25 and 1 at 3.27 Å)", "Ta3": "8 Nb at 2.83 to 2.91 Å, 5 Ta (2 at 3.25 and 3 at 3.27 Å) and 1 Mo at 3.33 Å", "Nb1": "1 Mo at 2.77 Å, 5 Ta at 2.84 to 2.93 Å and 8 Nb (2 at 2.84 and 6 at 3.22 to 3.40 Å)", "Nb2 and Nb5": "3 Mo at 2.77 to 2.82 Å, 4 Ta at 2.86 to 2.91 Å and 7 Nb at 2.87 to 3.40 Å", "Nb3": "1 Mo at 2.79 Å, 9 Nb (3 at 2.81 to 2.87 and 6 at 3.22 to 3.36 Å) and 4 Ta (1 at 2.85, 2 at 2.87 and 1 at 2.91 Å)", "Nb4": "8 Nb at 2.79 to 2.90 Å, 4 Ta (1 at 3.28, 2 at 3.29 and 1 at 3.30 Å) and 2 Mo at 3.31 Å", "Nb6": "7 Nb (1 at 2.79 and 6 at 3.31 to 3.38 Å) and 7 Ta at 2.82 to 2.86 Å", "Mo": "10 Nb (8 at 2.77 to 2.82 and 2 at 3.31 Å), 2 Mo at 3.28 Å and 2 Ta at 3.32 and 3.33 Å"}, "lowest_mixture_of_other_formulas": [{"formula": "TaNb15", "space_group": "Cmmm", "share_of_atoms": 0.575, "formation_energy_eV_per_atom": -0.001, "structure_is_by_analogy": true}, {"formula": "Ta5Mo2", "space_group": "C2/m", "share_of_atoms": 0.35, "formation_energy_eV_per_atom": -0.141, "structure_is_from": "Alexandria"}, {"formula": "Ta3Nb13", "space_group": "Amm2", "share_of_atoms": 0.075, "formation_energy_eV_per_atom": -0.003, "structure_is_from": "Alexandria"}], "energy_above_that_mixture_meV_per_atom": 22}, "structure": {"cell": {"a": 8.051, "b": 4.638, "c": 9.862, "beta": 105.37}, "sites": [["Ta", "2e", 0.0472, 0.25, 0.3992], ["Ta", "2e", 0.2481, 0.25, 0.005], ["Ta", "2e", 0.855, 0.25, 0.8007], ["Nb", "2e", 0.1573, 0.25, 0.6972], ["Nb", "2e", 0.3558, 0.25, 0.308], ["Nb", "2e", 0.5477, 0.25, 0.8927], ["Nb", "2e", 0.6495, 0.25, 0.195], ["Nb", "2e", 0.7417, 0.25, 0.4994], ["Nb", "2e", 0.9477, 0.25, 0.1011], ["Mo", "2e", 0.4503, 0.25, 0.5998]], "relaxed_in": "r²SCAN", "before_relaxation": {"source": "a calculated one from the Alexandria database", "space_group": "P2_1/m", "cell": {"a": 8.075, "b": 4.66, "c": 9.9, "beta": 105.42}, "sites": [["Ta", "2e", 0.0484, 0.25, 0.3992], ["Ta", "2e", 0.2483, 0.25, 0.0043], ["Ta", "2e", 0.8534, 0.25, 0.8004], ["Nb", "2e", 0.1561, 0.25, 0.6974], ["Nb", "2e", 0.3552, 0.25, 0.3071], ["Nb", "2e", 0.5481, 0.25, 0.8944], ["Nb", "2e", 0.6495, 0.25, 0.196], ["Nb", "2e", 0.7425, 0.25, 0.4989], ["Nb", "2e", 0.9482, 0.25, 0.101], ["Mo", "2e", 0.4505, 0.25, 0.5999]]}}, "notes_on_the_results": {"notes": ["The relaxed crystal is itself among the listed phases, one from Alexandria.", "No lower state came from starting with parallel or opposed spins."]}, "run_times": {"relaxation_and_ground_state": ["The learned potential PET-MAD, first guess at the structure, which DFT may not use (20 atoms): 22 s on 4 vCPUs (AMD EPYC).", "r²SCAN single point, 21 runs (20 atoms): from 26 s to 4.7 min (both of those: 96 k-points, spin-polarised, light settings) on 4 vCPUs, summing to 28 min.", "r²SCAN single point, 3 runs (20 atoms, 96 k-points, spin-polarised, light settings): 12 to 30 s each on 16 vCPUs, summing to 63 s.", "r²SCAN relaxation (20 atoms, 120 k-points, 6 steps): 26 s on 16 vCPUs (AMD EPYC).", "r²SCAN relaxation (20 atoms, 240 k-points, 5 steps): 5 s on one H100 GPU.", "r²SCAN single point with band energies (20 atoms, 120 k-points, bands at 193 k-points): 3.8 min on 4 vCPUs (Intel Xeon Platinum 8488C).", "r²SCAN single point with density of states (20 atoms, 48 k-points, 384-point k-mesh for the density of states): 77 s on 4 vCPUs (Intel Xeon 6975P-C).", "r²SCAN+SOC single point with density of states (20 atoms, 48 k-points, 384-point k-mesh for the density of states): 77 s on 16 vCPUs (Intel Xeon 6975P-C).", "Together these used 2.9 vCPU-hours and 5 s of an H100."]}}